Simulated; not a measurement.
{"formula": "Cd(VO)2(PO4)2", "space_group": "Fdd2", "property": "magnetic ground state among collinear orders", "method": {"name": "r²SCAN+U (U = 1 eV on V)", "program": "dft", "known_error": "On oxides and halides with a U in our tests, it told rightly whether a magnet has a net moment or is an antiferromagnet in 158 of 184, missed measured ordered moments by 0.3 μB on average, and gave an order to 10 of 11 that really have none. Its competing phases and elements may have used one too. Put on one zero, their energies agreed within 0.13 meV per atom in nine of ten, but about one magnetic run in fifty ended in another state."}, "notes": ["The moments are spins alone, and a site's is that within a sphere whose radius is about 0.4 of its atom's shortest bond.", "A label such as O1 counts that element's sites, in the structure's order.", "A U can give moments to a compound with one d electron that really has none, as it does the metal SrVO₃, and VO₂, whose ions really pair."], "caution": "Some of these results are doubtful; see the notes after them.", "structure": {"cell": {"a": 11.474, "b": 15.952, "c": 7.174}, "sites": [["Cd", "8a", 0, 0, 0], ["V", "16b", 0.1114, 0.1186, 0.6067], ["P", "16b", 0.0003, 0.2082, 0.9947], ["O", "16b", -0.0005, 0.0824, 0.492], ["O", "16b", 0.012, 0.1496, 0.8272], ["O", "16b", 0.0139, 0.3472, 0.6673], ["O", "16b", 0.1065, 0.2331, 0.4731], ["O", "16b", 0.1098, 0.2646, 0.015]], "relaxed_in": "r²SCAN+U (U = 1 eV on V)", "starting_structure": "a measured one from the Crystallography Open Database"}, "values": {"magnetic_order": "ferromagnetic", "kind_of_order_is_decided_in_this_method": false, "net_moment_μB_per_formula_unit": 2.0, "magnetisation_T": 0.14, "site_moments_μB": {"V": 0.74, "O1": -0.13}, "list_of_orders": [{"order": "spins opposed in none of the V–V pairs at 3.39 Å, all at 4.38 Å and all at 4.56 Å", "energy_meV_per_magnetic_atom": 0.0}, {"order": "parallel spins", "energy_meV_per_magnetic_atom": 0}, {"order": "spins opposed in half of the V–V pairs at 3.39 Å, half at 4.38 Å and all at 4.56 Å", "energy_meV_per_magnetic_atom": 0.4}, {"order": "spins opposed in half of the V–V pairs at 3.39 Å, all at 4.38 Å and half at 4.56 Å", "energy_meV_per_magnetic_atom": 0.6}, {"order": "spins opposed in all of the V–V pairs at 3.39 Å, all at 4.38 Å and none at 4.56 Å", "energy_meV_per_magnetic_atom": 1.2}]}, "ground_state": {"method": "r²SCAN+U", "program": "dft", "energy_above_hull_meV_per_atom": 0}, "notes_on_the_results": {"notes": ["By their coarse meshes of k-points, the list's energies can be several meV off.", "The magnetic order is undecided, since the lowest states are too close to rank with confidence. One of them has opposed spins and no net moment, and the values are for another.", "This is the lowest state found from 11 collinear starts. The list's distances and energies, per V, are from rougher runs with fewer k-points, on the structure relaxed from parallel spins. With the full k-points, and relaxed only where that promised a gain, the best other state lies within 0.1 meV per V of it. The gap depends on the order: in r²SCAN+U and on the same k-points, another state, with opposed spins and no net moment, has a gap that is 0.06 eV wider. In the rougher runs, an opposed order at +1.7 meV per V has a gap in r²SCAN+U that is 0.42 eV wider than parallel spins'. The list leaves out further states, from +0.7 up.", "The electrons with a U may settle in several states, and this is the lowest that a search found in this cell."]}}